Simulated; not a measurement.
{"formula": "MgTiO3", "space_group": "R-3", "property": "a first look at the mean thermal expansion and, from orthorhombic up, each axis's", "method": {"name": "quasi-harmonic phonons in a learned potential, starting from the crystal as relaxed in r²SCAN", "program": "the learned potential PET-MAD", "settings": {"potential": "PET-MAD"}, "run_in": "PET-MAD", "by_quantity": ["bulk modulus: PET-MAD, Reuss's bound at 300 K, on a structure that the potential relaxed and DFT didn't", "Grüneisen parameter: PET-MAD, quasi-harmonic to first order, on a structure that the potential relaxed and DFT didn't, at 300 K", "heat capacity: PET-MAD, quasi-harmonic to first order, at constant pressure, on a structure that the potential relaxed and DFT didn't, at 300 K", "linear thermal expansion: PET-MAD, quasi-harmonic to first order, on a structure that the potential relaxed and DFT didn't, at 300 K; a mean over directions", "mean linear thermal expansion: PET-MAD, quasi-harmonic to first order, on a structure that the potential relaxed and DFT didn't; a mean over directions"], "in_general": "The potential, not DFT, relaxes the crystal, whose phonons are calculated with it pulled and pushed. Grüneisen's relation gives the expansion, at the volume of 0 K. A potential's phonons can change erratically with strain. Which axis expands most is often wrong. The potential gives the forces and stresses. Our own scripts relax the crystal and take its compliance and force constants by finite differences, phonopy interpolates those, and the scripts sum over the modes.", "caveats": ["This first-order formula was chosen here over the full quasi-harmonic one because it matched measured expansions better, and this crystal may have been among those compared."]}, "caution": "Some of these results are doubtful; see the notes after them.", "values": {"mean_linear_thermal_expansion_at_300_K_by_a_learned_potential_in_10⁻⁶/K": 9.3, "mean_linear_thermal_expansion_from_300_to_1000_K_by_a_learned_potential_in_10⁻⁶/K": 11.3, "mean_Grüneisen_parameter_at_300_K_by_a_learned_potential": 1.48, "thermal_pressure_coefficient_at_300_K_by_a_learned_potential_in_MPa/K": 4.41, "Reuss_bulk_modulus_at_300_K_by_a_learned_potential_in_GPa": "154.9 (and 165.9 at 0 K without vibrations)", "heat_capacity_at_constant_pressure_at_300_K_by_a_learned_potential_in_J/(K·mol_of_atoms)": 18.8, "thermal_expansion_along_a_at_300_K_by_a_learned_potential_in_10⁻⁶/K": 7.8, "thermal_expansion_along_b_at_300_K_by_a_learned_potential_in_10⁻⁶/K": 7.8, "thermal_expansion_along_c_at_300_K_by_a_learned_potential_in_10⁻⁶/K": 12.3}, "structure": {"cell": {"a": 5.054, "c": 13.879}, "sites": [["Mg", "6c", 0, 0, 0.1454], ["Ti", "6c", 0, 0, 0.356], ["O", "18f", 0.0177, 0.3717, 0.92]], "relaxed_in": "r²SCAN", "starting_structure": "a measured one from the Crystallography Open Database"}, "notes_on_the_results": {"notes": ["Thermal expansion, quasi-harmonic to first order, in the learned potential PET-MAD, which learned r²SCAN. The potential itself relaxed the crystal, to 10.22 Å³ per atom, and every value here is for that structure, which DFT didn't relax. The phonons are on a dense mesh, with the crystal pulled and pushed a little. The axes are those of its cell in R-3, with a = 5.05 and c = 13.88 Å. The values along them are very unsure: the length of our pulls alone can part two equivalent directions by 10 × 10⁻⁶/K, as it did when hcp Zr was treated as orthorhombic. It leaves out electrons, spins, defects, melting and other changes of phase, and any anharmonicity beyond the modes' shift with strain.", "At 300 K the mean linear coefficient is 9.3 × 10⁻⁶/K: 7.8 across c and 12.3 along c. The mean coefficient is 2.6 at 100 K, 7.0 at 200 K, 10.4 at 400 K, 11.1 at 500 K, 11.7 at 700 K, 12.0 at 1000 K and 12.2 at 1300 K, and averages 11.3 from 300 to 1000 K. The modes and the stiffness are kept as at 0 K, so a real crystal's coefficient usually rises further when hot.", "At 300 K the coefficient is the mean Grüneisen parameter, 1.48, times the heat capacity, 2.99 J/(K cm³), over three times the bulk modulus, 158.2 GPa by Reuss's bound, all at the volume that zero-point motion gives at 0 K. The first two multiply to the thermal pressure coefficient, by which the pressure rises at fixed volume: 4.41 MPa/K.", "The lowest third of the modes, at 223 cm⁻¹ on average and with 38% of their kinetic energy on O, have a Grüneisen parameter of 1.32, and add 3.4 × 10⁻⁶/K to the mean coefficient. For the middle third (365 cm⁻¹, 59% on O) those are 1.74 and 3.8, and for the highest (579 cm⁻¹, 82% on O) 1.37 and 2.1.", "If the cell were held, the thermal pressure would grow by 4.36 across c and 4.48 along c, in MPa/K. The compliances that turn that into strain, at the volume of 0 K, are S₁₁ + S₁₂ = 2.55, S₁₃ = −0.74 and S₃₃ = 4.18 per TPa.", "Zero-point motion changes the static crystal's volume by +1.00%, and warming to 300 K by a further +0.42%. That takes the bulk modulus from the static crystal's 165.9 GPa to 154.9. The heat capacity at 300 K is 18.6 J/(K·mol of atoms) at constant volume, and 18.8 at constant pressure."], "on_the_method": {"caveats": ["The phonons are on a dense mesh, with the crystal pulled and pushed a little. The axes are those of its cell in R-3, with a = 5.05 and c = 13.88 Å. The values along them are very unsure: the length of our pulls alone can part two equivalent directions by 10 × 10⁻⁶/K, as it did when hcp Zr was treated as orthorhombic. It leaves out electrons, spins, defects, melting and other changes of phase, and any anharmonicity beyond the modes' shift with strain."]}}, "run_times": {"this_calculation": ["The learned potential PET-MAD, relaxation (10 atoms): 11 s on 4 vCPUs (AMD EPYC).", "The learned potential PET-MAD, relaxation, and quasi-harmonic phonons in supercells (10-atom unit cell): 61 s on 4 vCPUs (AMD EPYC).", "Together these used 4.8 vCPU-minutes."]}}